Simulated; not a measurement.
{"formula": "Ca3YV4O12", "space_group": "Pm", "property": "relaxed structure and formation energy", "method": {"name": "r²SCAN", "program": "dft", "known_error": "On oxides and halides in our tests, it missed measured formation enthalpies by 0.07 eV per atom and volumes by 1% on average. Its competing phases and elements may have used any of our builds. Put on one zero, their energies agreed within 0.13 meV per atom in nine of ten, but about one magnetic run in fifty ended in another state."}, "notes": ["A learned potential took the relaxation's first steps, and DFT finished it. No distortion of lower symmetry was looked for, except any that an order of spins or orbitals brings, so the crystal may be unstable against one.", "The hull is built from a list of measured and predicted phases of these elements, in the same method. Most of those were relaxed by a learned potential and then loosely by DFT, which in a few left the potential's cell as it was.", "In our tests the cohesive energies of 22 transition metals missed by 0.4 eV per atom on average, and a compound carries its elements' errors in proportion.", "The states at the Fermi level are averaged over about 0.1 eV.", "A label such as Ca1 counts that element's sites, in the structure's order.", "The formation energy is relative to fcc Ca, hcp Y (ferromagnetic in r²SCAN, unlike the real metal; the moments lower that metal by about 40 meV per Y atom), bcc V and O₂ molecules.", "Our list of phases has no other structure of this formula, so none was compared.", "Without a U, r²SCAN can turn an insulating oxide or halide with moments into a metal.", "r²SCAN can give a metal moments that are too large, or that the real one lacks, and can choose the wrong order."], "caution": "Some of these results are doubtful; see the notes after them.", "values": {"formation_energy_eV_per_atom": -3.105, "energy_above_hull_meV_per_atom": 0, "cohesive_energy_eV_per_atom": 6.26, "band_gap_eV": 0.0, "states_at_fermi_level_per_eV_per_atom": 0.09, "unenhanced_sommerfeld_coefficient_mJ_per_K2_per_mol_of_atoms": 0.21, "density_g_per_cm3": 4.66, "volume_Å3_per_atom": 10.79, "magnetic_order": "antiferromagnetic", "kind_of_order_is_decided_in_this_method": true, "net_moment_μB_per_formula_unit": 0.0, "dimensions_of_bonding": 3, "is_polar": true, "nearest_neighbours_Å": {"V–O": 1.86, "Y–O": 2.26, "Ca–O": 2.3}, "neighbours": {"Ca1": "10 O (8 at 2.30 to 2.65 and 2 at 3.01 to 3.04 Å) [2 more O at 3.23 Å]", "Ca2 and Ca3": "8 O at 2.31 to 2.68 Å [2 more O at 3.01 to 3.06 Å]", "Y": "8 O at 2.26 to 2.59 Å [2 more O at 3.08 to 3.14 Å]", "V1 and V2": "6 O at 1.86 to 2.00 Å [VO₆ octahedron]", "O1": "2 V at 1.93 Å (155° apart) and 2 Ca at 2.30 and 2.38 Å", "O2": "2 V at 1.93 Å (154° apart) and 4 Ca (2 at 2.31 to 2.39 and 2 at 3.02 to 3.04 Å)", "O3 and O4": "2 V at 1.97 to 1.98 Å (153 to 156° apart), 1 Y at 2.26 to 2.30 Å and 1 Ca at 2.32 to 2.41 Å", "O5 and O8": "2 V at 1.88 to 2.00 Å (150 to 156° apart), 2 Ca at 2.37 to 2.65 Å and 1 Y at 2.32 to 2.59 Å", "O6": "2 V at 1.86 and 1.96 Å (155° apart) and 3 Ca (1 at 2.36, 1 at 2.60 and 1 at 2.63 Å)", "O7": "2 V at 1.91 and 1.98 Å (154° apart), 2 Ca at 2.37 and 2.68 Å and 1 Y at 2.48 Å"}, "shortest_distances_of_other_pairs_Å": {"Y–V": 3.08, "Ca–V": 3.1, "Ca–Y": 3.66, "Ca–Ca": 3.69, "V–V": 3.72}, "lowest_mixture_of_other_formulas": [{"formula": "CaVO3", "space_group": "Pnma", "share_of_atoms": 0.5, "formation_energy_eV_per_atom": -3.023, "structure_is_from": "the Materials Project"}, {"formula": "CaYV2O6", "space_group": "Pmc2_1", "share_of_atoms": 0.5, "formation_energy_eV_per_atom": -3.179, "structure_is_by_analogy": true}], "energy_above_that_mixture_meV_per_atom": -4}, "structure": {"cell": {"a": 5.279, "b": 7.624, "c": 5.362, "beta": 90.19}, "sites": [["Ca", "1a", 0, 0, 0], ["Ca", "1a", 0.4866, 0, 0.4969], ["Ca", "1b", 0.504, 0.5, 0.5832], ["Y", "1b", 0.9832, 0.5, 0.0926], ["V", "2c", 0.4911, 0.2474, 0.0375], ["V", "2c", 0.9969, 0.2475, 0.5406], ["O", "1a", 0.568, 0, 0.0605], ["O", "1a", 0.9189, 0, 0.5615], ["O", "1b", 0.0705, 0.5, 0.5138], ["O", "1b", 0.4044, 0.5, 0.0211], ["O", "2c", 0.1965, 0.2155, 0.2538], ["O", "2c", 0.2934, 0.2124, 0.7549], ["O", "2c", 0.7025, 0.2931, 0.3195], ["O", "2c", 0.797, 0.2944, 0.8298]], "relaxed_in": "r²SCAN", "before_relaxation": {"source": "a guess, made by putting other elements into another crystal's structure, and relaxing or resizing it with learned potentials", "space_group": "Pm", "cell": {"a": 5.297, "b": 7.558, "c": 5.419, "beta": 91.02}, "sites": [["Ca", "1a", 0, 0, 0], ["Ca", "1a", 0.4785, 0, 0.4941], ["Ca", "1b", 0.5058, 0.5, 0.5902], ["Y", "1b", 0.9846, 0.5, 0.0978], ["V", "2c", 0.4912, 0.2473, 0.0409], ["V", "2c", 0.9948, 0.2475, 0.5447], ["O", "1a", 0.5636, 0, 0.0594], ["O", "1a", 0.9171, 0, 0.56], ["O", "1b", 0.0703, 0.5, 0.5187], ["O", "1b", 0.4033, 0.5, 0.0219], ["O", "2c", 0.1973, 0.2151, 0.2485], ["O", "2c", 0.2862, 0.2111, 0.751], ["O", "2c", 0.705, 0.2938, 0.3289], ["O", "2c", 0.7923, 0.2971, 0.8408]]}}, "notes_on_the_results": {"notes": ["Through its 10 O, Ca1 shares faces with 1 Ca and 4 V, edges with 2 Ca, 2 Y and 4 V, and corners with 9 Ca. Through its 8 O, Ca2 shares faces with 1 Ca and 2 V, edges with 4 Ca and 4 V, and corners with 1 Ca, 4 Y and 2 V. Through its 8 O, Ca3 shares faces with 2 V, edges with 2 Ca, 2 Y and 4 V, and corners with 4 Ca, 2 Y and 2 V. Through its 8 O, Y shares faces with 2 V, edges with 4 Ca and 4 V, and corners with 6 Ca and 2 V. Through its 6 O, V1 shares faces with 3 Ca, edges with 1 Ca and 2 Y, and corners with 2 Ca and 6 V (V–O–V 150 to 156°). Through its 6 O, V2 shares faces with 1 Ca and 1 Y, edges with 5 Ca, and corners with 1 Y and 6 V (V–O–V 150 to 156°).", "The relaxed crystal is itself among the listed phases, one built by analogy with a form of Ca₃YTi₄O₁₂.", "Against the structure on which the magnetic orders were first compared, the lowest one's relaxation strains the crystal by up to 1.3% and shifts atoms by up to 0.05 Å."]}, "run_times": {"relaxation_and_ground_state": ["The learned potential PET-OMat, first guess at the structure, which DFT may not use (20 atoms): 15 s on 4 vCPUs (Intel Xeon).", "r²SCAN single point, 2 runs (20 atoms): 28 s (126 k-points, light settings) and 31 s (36 k-points, spin-polarised) on 4 vCPUs (Intel Xeon).", "r²SCAN single point, 41 runs (spin-polarised): from 16 s (20 atoms, 126 k-points, light settings) to 2.0 min (40 atoms, 75 k-points, light settings) on 16 vCPUs, summing to 31 min.", "r²SCAN relaxation, 5 runs (spin-polarised): from 70 s (20 atoms, 200 k-points, 7 steps) to 2.9 min (40 atoms, 96 k-points, 8 steps) on 16 vCPUs (AMD EPYC), summing to 10 min.", "r²SCAN single point with band energies (20 atoms, 420 k-points, bands at 502 k-points, spin-polarised): 1.8 min on 16 vCPUs (AMD EPYC).", "Together these used 12 vCPU-hours."]}}